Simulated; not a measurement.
{"formula": "ScNbNi2Sn2", "space_group": "Pmn2_1", "property": "effective masses", "method": {"name": "r²SCAN without spin–orbit coupling or phonons, as the bare bands' conductivity masses, averaged over each edge's carriers at 300 K", "program": "The DFT code and BoltzTraP2 26.3.1", "known_error": "We have no test on the edges of a gap that may lie between d levels, whose masses depend strongly on the functional."}, "notes": ["A carrier's mass is the harmonic mean over directions.", "The distance to the next band is the least at one k-point, among the states within 0.1 eV of the edge.", "Coordinates of k are in the reciprocal axes of the conventional cell.", "The remaining notes are on the crystal's structure and ground state.", "In an intermetallic compound, boride, carbide or silicide of a transition metal, the gap in r²SCAN can be too wide as well as too narrow."], "structure": {"cell": {"a": 4.254, "b": 8.539, "c": 6.029}, "sites": [["Sc", "2a", 0, 0.1223, 0], ["Nb", "2a", 0, 0.6262, 0.0139], ["Ni", "2a", 0, 0.3844, 0.2686], ["Ni", "2a", 0, 0.8628, 0.245], ["Sn", "2a", 0, 0.1248, 0.4977], ["Sn", "2a", 0, 0.6261, 0.5162]], "relaxed_in": "r²SCAN", "starting_structure": "a calculated one from the Open Quantum Materials Database"}, "values": {"electron_mass_mₑ": 0.8, "electron_masses_by_direction_mₑ": {"along c": 0.53, "along a": 0.86, "along b": 1.4}, "electron_density_of_states_mass_mₑ": 1.7, "effective_density_of_conduction_states_at_300_K_per_cm3": 5.5e+19, "conduction_bottom_at": "zone-boundary point k = (0.5, 0, 0)", "distance_to_the_next_conduction_band_eV": 0.0, "hole_mass_mₑ": 1.0, "hole_masses_by_direction_mₑ": {"along a": 0.51, "along c": 1.3, "along b": 5.2}, "hole_density_of_states_mass_mₑ": 1.3, "effective_density_of_valence_states_at_300_K_per_cm3": 3.9e+19, "valence_top_at": "zone-boundary point k = (0, 0.5, 0)", "distance_to_the_next_valence_band_eV": 0.03}, "ground_state": {"method": "r²SCAN", "program": "dft", "energy_above_hull_meV_per_atom": 0, "magnetic_order": "none"}, "notes_on_the_results": {"notes": ["Two bands meet at the conduction bottom, to within 5 meV."]}, "run_times": {"this_property": ["r²SCAN single point with band energies, 3 runs (12 atoms, 108 k-points): from 32 s (bands at 1 k-point) to 60 s (bands at 45 k-points) on 4 vCPUs (Intel Xeon), summing to 2.5 min.", "r²SCAN single point with band energies, 4 runs (12 atoms, 108 k-points): from 37 s (bands at 249 k-points) to 56 s (bands at 320 k-points) on 16 vCPUs (Intel Xeon), summing to 2.9 min.", "BoltzTraP2, band interpolation and Boltzmann transport (12 atoms, 6 bands, 552 irreducible k-points): 21 s on 4 vCPUs (Intel Xeon).", "Together these used 58 vCPU-minutes."]}}